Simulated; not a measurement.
{"molecule": "WCl5(py)", "what": "How pentachloro(pyridine)tungsten ionises, takes up an electron and breaks into ions, in the gas", "formula": "C5H5Cl5NW", "ligands": {"py": "pyridine"}, "about": "Each species is calculated as one molecule in vacuum, in its lowest form found. Molecules are chosen to fill series, and some have never been made.", "series": ["The ions of MCl5(py), in the gas", "The ions of WCl5L (L neutral), in the gas", "Ions by the loss of Cl from MCl5(py), in the gas", "Ions by the loss of Cl from WCl5L (L neutral), in the gas", "Ions by the loss of py from MCl5(py), in the gas", "Ions by the loss of L from WCl5L (L neutral), in the gas"], "method": {"program": "PySCF 2.15.1, with density fitting. Our own code converges most of its orbitals, by direct minimisation, moves the atoms, and does some of its sums in a faster order.", "structures": "Relaxed in ωB97X-D3(BJ) and def2-TZVP (def2-SVP on C and H past 12 atoms), with core potentials beyond Kr, and with diffuse s and p functions for an anion. Differences of its forces gave the harmonic vibrations. Hirshfeld's charges and spins rest on spherical, spin-restricted Hartree–Fock atoms in their ground configurations, with fractional fillings.", "search": "A neutral's shapes, conformers and spins were searched with the learned potential OrbMol-v2, and then with DFT. Each ion was relaxed in its likely spins, first in def2-SVP, from the neutral's structure, from forms that the potential proposed and, with up to 8 atoms, from stretched and bent ones. It's the lowest form that any start reached, even if its bonds changed. Other isomers weren't searched for, and may lie lower.", "energies": "Differences of single points on those structures, with all electrons and scalar relativity (X2C), in x2c-TZVPPall with diffuse s, p and d functions (on H, x2c-TZVPall with a diffuse s). Each electronic state is the lowest found in ωB97X-D3(BJ), and the other methods start from it. Open shells are unrestricted, and so is a singlet where that was found to lower it. The main method is ωB97M-V, whose VV10 term is added after convergence, and B2GP-PLYP is a double hybrid. Each species has the spin that is lowest in ωB97M-V, unless all three other functionals put another lower. PBE0, and r²SCAN more so, tend to spread a hole or an extra electron too widely, which makes such ions too stable. An anion counts only if it holds its electron, in ωB97M-V and at its own structure, since the energy of one that doesn't depends on the basis.", "shared_terms": "Every method's value includes the same spin–orbit shift, from two-component X2C with Boettger's screening, in a split-valence basis, with 30% exact and 70% non-collinear Slater exchange, whose spin part is scaled where a transition metal's spin would otherwise change. In tests that scaling itself lowered a state by up to 0.14 eV (2% of an ionisation energy), and which states had it isn't recorded. The shift can also miss much of a degenerate level's lowering, which matters most in small radicals of heavy metals. Adiabatic values and thresholds are for 0 K, with the same unscaled zero-point energies. Vertical ones have none. An affinity is positive where the anion lies below the neutral.", "neutrals_whose_search_was_refined_in_PBE0-D3(BJ)_in_dft": ["WCl5(py)", "WCl5", "pyridine"]}, "checks_against_measurements": ["On 24 measured vertical ionisation energies of transition metals' compounds (d⁰ and d¹⁰ halides and oxides, metallocenes and two carbonyls), ωB97M-V is off by a mean of 0.22 eV (2.3%), which passes the limit of 5% that was set beforehand, as do its trends. It had no case like this one, so this counts as unchecked.", "On 23 measured adiabatic ionisation energies of transition metals' compounds (small oxides, carbonyls, Cp compounds and three monofluorides), ωB97M-V is off by a mean of 0.22 eV (2.9%), which passes the limit of 5% that was set beforehand, as do its trends. It had no case like this one, so this counts as unchecked.", "On 36 measured adiabatic electron affinities of transition metals' compounds (mostly oxides and carbonyls, with only two halides), ωB97M-V is off by a mean of 0.20 eV (9.8%), which passes the limit of 12% that was set beforehand, as do its trends. It had no case like this one, so this counts as unchecked.", "On 14 measured vertical detachment energies (two thirds of them of metal halides' closed-shell anions), ωB97M-V is off by a mean of 0.13 eV (2.7%), but that is too few to judge. It gave no value for 1 more. Its mean signed error is -2.0%, and its largest is 0.22 eV. Its differences between related molecules are 17% off, and 5 of the 5 that are clearly not zero have the right sign. The other methods' mean errors are PBE0-D3(BJ) 11.1% on 14, r²SCAN-D4 15.0% on 14, B2GP-PLYP-D3(BJ) 5.4% on 14, CCSD(T) 1.2% on 14.", "On 16 measured thresholds of dissociative ionisation (of halomethanes, three hydrides and three carbonyls), ωB97M-V is off by a mean of 0.25 eV (2.1%), which passes the limit of 3% that was set beforehand, as do its trends. It had no case like this one, so this counts as unchecked.", "Vertical affinities and the other thresholds have no check of their own."], "check_of_the_search": "120 of these molecules, of up to 25 atoms, were drawn at random and calculated again from other starts, with twice the search. Of 63 main-group ones, 59 kept their ionisation energies and adiabatic affinity within 0.05 eV (about 0.5% of an ionisation energy), and in 1 a value changed by over 0.2 eV or only one search found the ion. Of 57 with a transition metal, 54 kept their ionisation energies and adiabatic affinity within 0.05 eV (about 0.5% of an ionisation energy), and in none a value changed by over 0.2 eV or only one search found the ion.", "check_in_a_second_code": "Psi4 1.11 repeated ωB97M-V's single points for 56 small molecules drawn at random, from its own first guess and with no search for the electronic state. Of 99 adiabatic ionisation energies and affinities, 88 agree within 0.02 eV (about 0.2% of an ionisation energy, or 1% of an affinity), and 9 differ by over 0.1 eV. In 8 of those Psi4's total energies are the higher, as they would be if it stopped in a higher state. The median difference is 0.3 meV. ", "doubts": ["Some of these results are doubtful; see the notes after them."], "ionisation": {"vertical_ionisation_energy": {"eV": {"ωB97M-V": 8.26, "PBE0-D3(BJ)": 7.92, "r²SCAN-D4": 7.64, "B2GP-PLYP-D3(BJ)": 7.7}, "agreement": "They agree on its sign, and span 0.62 eV (8% of ωB97M-V's).", "of_which_eV": {"spin–orbit": 0.1}}, "adiabatic_ionisation_energy": {"eV": {"ωB97M-V": 8.07, "PBE0-D3(BJ)": 7.75, "r²SCAN-D4": 7.54, "B2GP-PLYP-D3(BJ)": 7.59}, "agreement": "They agree on its sign, and span 0.53 eV (7% of ωB97M-V's).", "of_which_eV": {"zero-point": 0.02, "spin–orbit": 0.09}}, "the_ion's_relaxation_from_the_neutral's_structure_in_ωB97M-V_eV": -0.21, "the_orbital_that_is_emptied_in_ωB97M-V": {"percent_on": {"W 5d": 64, "Cl 3p": 33}, "rms_radius_Å": 1.8, "without_that_electron_it_is_a": "singlet"}}, "attachment": {"vertical_electron_affinity": {"eV": {"ωB97M-V": 3.01, "PBE0-D3(BJ)": 2.78, "r²SCAN-D4": 2.63, "B2GP-PLYP-D3(BJ)": 2.71}, "agreement": "They agree on its sign, and span 0.38 eV (13% of ωB97M-V's).", "of_which_eV": {"spin–orbit": 0.07}}, "adiabatic_electron_affinity": {"eV": {"ωB97M-V": 3.33, "PBE0-D3(BJ)": 3.08, "r²SCAN-D4": 2.98, "B2GP-PLYP-D3(BJ)": 3.0}, "agreement": "They agree on its sign, and span 0.35 eV (11% of ωB97M-V's).", "of_which_eV": {"zero-point": 0.04, "spin–orbit": 0.04}}, "anion's_vertical_detachment_energy": {"eV": {"ωB97M-V": 3.52, "PBE0-D3(BJ)": 3.28, "r²SCAN-D4": 3.11, "B2GP-PLYP-D3(BJ)": 3.18}, "agreement": "They agree on its sign, and span 0.41 eV (12% of ωB97M-V's).", "of_which_eV": {"spin–orbit": 0.01}}, "the_ion's_relaxation_from_the_neutral's_structure_in_ωB97M-V_eV": -0.31, "the_extra_electron's_orbital_in_the_relaxed_anion_in_ωB97M-V": {"percent_on": {"W 5d": 66, "Cl 3p": 26, "C 2p": 5}, "rms_radius_Å": 1.9, "without_that_electron_it_is_a": "doublet"}}, "breaking": {"a_threshold_is": "The least energy that an electron has to bring, for two parts at rest in their lowest forms. An ion can appear later than that, since no barrier or rate of breaking is calculated, and attachment happens only at the molecule's resonances, which aren't calculated either. A negative threshold means that the step gives out energy. To break a bond into neutrals or an ion pair, an electron usually has to excite the molecule first, which can take several eV more than the energy given. Only the breaks that are listed were calculated, and another, such as one within a ligand or the loss of H2 or HX, may need less.", "breaks": [{"parts": [{"species": "WCl4(py)", "name": "tetrachloro(pyridine)tungsten", "spins": {"WCl4(py)": "triplet", "WCl4(py)⁺": "doublet", "WCl4(py)⁻": "quartet"}, "in_ωB97M-V_eV": {"adiabatic ionisation energy": 7.44, "adiabatic electron affinity": 2.06}}, {"species": "Cl", "name": "chlorine atom", "spins": {"Cl": "doublet", "Cl⁺": "triplet", "Cl⁻": "singlet"}, "in_ωB97M-V_eV": {"adiabatic ionisation energy": 12.99, "adiabatic electron affinity": 3.59}}], "thresholds": [{"bond dissociation energy at 0 K": "WCl5(py) → WCl4(py) + Cl", "eV": {"ωB97M-V": 2.63, "PBE0-D3(BJ)": 2.78, "r²SCAN-D4": 2.95, "B2GP-PLYP-D3(BJ)": 2.89}, "agreement": "They agree on its sign, and span 0.32 eV (12% of ωB97M-V's).", "of_which_eV": {"zero-point": -0.05, "spin–orbit": 0.0}}, {"dissociative ionisation": "e⁻ + WCl5(py) → WCl4(py)⁺ + Cl + 2 e⁻", "eV": {"ωB97M-V": 10.07, "PBE0-D3(BJ)": 10.01, "r²SCAN-D4": 10.06, "B2GP-PLYP-D3(BJ)": 10.03}, "agreement": "They agree on its sign, and span 0.06 eV (1% of ωB97M-V's).", "of_which_eV": {"zero-point": -0.03, "spin–orbit": -0.03}, "dissociation_energy_of_WCl5(py)⁺_into_these_in_ωB97M-V_eV": 2.0}, {"dissociative ionisation": "e⁻ + WCl5(py) → WCl4(py) + Cl⁺ + 2 e⁻", "eV": {"ωB97M-V": 15.61, "PBE0-D3(BJ)": 15.75, "r²SCAN-D4": 15.98, "B2GP-PLYP-D3(BJ)": 15.78}, "agreement": "They agree on its sign, and span 0.37 eV (2% of ωB97M-V's).", "of_which_eV": {"zero-point": -0.05, "spin–orbit": 0.03}, "dissociation_energy_of_WCl5(py)⁺_into_these_in_ωB97M-V_eV": 7.55}, {"dissociative attachment": "e⁻ + WCl5(py) → WCl4(py)⁻ + Cl", "eV": {"ωB97M-V": 0.56, "PBE0-D3(BJ)": 0.78, "r²SCAN-D4": 0.98, "B2GP-PLYP-D3(BJ)": 1.04}, "agreement": "They agree on its sign, and span 0.48 eV (86% of ωB97M-V's).", "of_which_eV": {"zero-point": -0.1, "spin–orbit": -0.02}, "dissociation_energy_of_WCl5(py)⁻_into_these_in_ωB97M-V_eV": 3.89}, {"dissociative attachment": "e⁻ + WCl5(py) → WCl4(py) + Cl⁻", "eV": {"ωB97M-V": -0.96, "PBE0-D3(BJ)": -0.74, "r²SCAN-D4": -0.62, "B2GP-PLYP-D3(BJ)": -0.61}, "agreement": "They agree on its sign, and span 0.35 eV (36% of ωB97M-V's).", "of_which_eV": {"zero-point": -0.05, "spin–orbit": 0.04}, "dissociation_energy_of_WCl5(py)⁻_into_these_in_ωB97M-V_eV": 2.37}, {"ion pair": "e⁻ + WCl5(py) → WCl4(py)⁺ + Cl⁻ + e⁻", "eV": {"ωB97M-V": 6.48, "PBE0-D3(BJ)": 6.49, "r²SCAN-D4": 6.49, "B2GP-PLYP-D3(BJ)": 6.52}, "agreement": "They agree on its sign, and span 0.04 eV (1% of ωB97M-V's).", "of_which_eV": {"zero-point": -0.03, "spin–orbit": 0.01}}]}, {"parts": [{"species": "WCl5", "name": "tungsten pentachloride", "spins": {"WCl5": "doublet", "WCl5⁺": "singlet", "WCl5⁻": "triplet"}, "in_ωB97M-V_eV": {"adiabatic ionisation energy": 8.82, "adiabatic electron affinity": 3.58}}, {"species": "pyridine", "name": "pyridine", "spins": {"pyridine": "singlet", "pyridine⁺": "doublet"}, "in_ωB97M-V_eV": {"adiabatic ionisation energy": 9.12}, "notes": ["No form of pyridine⁻ was found that holds its electron and lies less than 1 eV above pyridine, in ωB97X-D3(BJ) and without zero-point energy."]}], "thresholds": [{"bond dissociation energy at 0 K": "WCl5(py) → WCl5 + pyridine", "eV": {"ωB97M-V": 1.31, "PBE0-D3(BJ)": 1.3, "r²SCAN-D4": 1.28, "B2GP-PLYP-D3(BJ)": 1.45}, "agreement": "They agree on its sign, and span 0.17 eV (13% of ωB97M-V's).", "of_which_eV": {"zero-point": -0.08, "spin–orbit": -0.02}}, {"dissociative ionisation": "e⁻ + WCl5(py) → WCl5⁺ + pyridine + 2 e⁻", "eV": {"ωB97M-V": 10.13, "PBE0-D3(BJ)": 9.85, "r²SCAN-D4": 9.61, "B2GP-PLYP-D3(BJ)": 9.85}, "agreement": "They agree on its sign, and span 0.52 eV (5% of ωB97M-V's).", "of_which_eV": {"zero-point": -0.06, "spin–orbit": 0.09}, "dissociation_energy_of_WCl5(py)⁺_into_these_in_ωB97M-V_eV": 2.07}, {"dissociative ionisation": "e⁻ + WCl5(py) → WCl5 + pyridine⁺ + 2 e⁻", "eV": {"ωB97M-V": 10.43, "PBE0-D3(BJ)": 10.25, "r²SCAN-D4": 10.1, "B2GP-PLYP-D3(BJ)": 10.57}, "agreement": "They agree on its sign, and span 0.47 eV (5% of ωB97M-V's).", "of_which_eV": {"zero-point": -0.14, "spin–orbit": -0.02}, "dissociation_energy_of_WCl5(py)⁺_into_these_in_ωB97M-V_eV": 2.36}, {"dissociative attachment": "e⁻ + WCl5(py) → WCl5⁻ + pyridine", "eV": {"ωB97M-V": -2.27, "PBE0-D3(BJ)": -1.99, "r²SCAN-D4": -1.84, "B2GP-PLYP-D3(BJ)": -1.82}, "agreement": "They agree on its sign, and span 0.45 eV (20% of ωB97M-V's).", "of_which_eV": {"zero-point": -0.1, "spin–orbit": 0.04}, "dissociation_energy_of_WCl5(py)⁻_into_these_in_ωB97M-V_eV": 1.06}, {"ion pair": "e⁻ + WCl5(py) → WCl5⁻ + pyridine⁺ + e⁻", "eV": {"ωB97M-V": 6.86, "PBE0-D3(BJ)": 6.95, "r²SCAN-D4": 6.97, "B2GP-PLYP-D3(BJ)": 7.3}, "agreement": "They agree on its sign, and span 0.44 eV (6% of ωB97M-V's).", "of_which_eV": {"zero-point": -0.16, "spin–orbit": 0.04}}]}], "notes": ["In ωB97M-V the lowest dissociative ionisation here is e⁻ + WCl5(py) → WCl4(py)⁺ + Cl + 2 e⁻, at 10.07 eV. Another is lower in PBE0-D3(BJ), r²SCAN-D4 and B2GP-PLYP-D3(BJ).", "In ωB97M-V the lowest dissociative attachment here is e⁻ + WCl5(py) → WCl5⁻ + pyridine, at -2.27 eV. It's the lowest in the other methods too."]}, "structures": [{"species": "WCl5(py)", "spin": "doublet", "⟨S²⟩_in_ωB97M-V": 0.75, "in_ωB97X-D3(BJ)": {"parts": [{"part": "W", "count": 1, "Hirshfeld_charge_e": 0.48, "Hirshfeld_spin": 0.76}, {"part": "Cl", "count": 2, "distances_Å": {"W–Cl": 2.278}, "Hirshfeld_charge_e": -0.12, "Hirshfeld_spin": -0.01}, {"part": "Cl", "count": 2, "distances_Å": {"W–Cl": 2.324}, "Hirshfeld_charge_e": -0.19, "Hirshfeld_spin": 0.08}, {"part": "Cl", "count": 1, "distances_Å": {"W–Cl": 2.258}, "Hirshfeld_charge_e": -0.13, "Hirshfeld_spin": 0.08}, {"part": "py", "count": 1, "distances_Å": {"W–N": 2.273}, "Hirshfeld_charge_e": 0.27, "Hirshfeld_spin": 0.02}], "angles_degrees": {"Cl–W–Cl": [90, 91, 99, 163, 178], "Cl–W–N": [81, 89, 180]}, "zero_point_energy_eV": 2.705, "atoms_Å": "W 0.000 0.000 0.000; Cl 1.936 -1.137 -0.386; Cl -2.200 0.510 0.300; Cl -0.219 0.370 -2.283; Cl 0.867 2.066 0.285; Cl 0.194 -0.431 2.275; C -0.495 -3.092 0.506; C -1.009 -4.374 0.364; C -1.947 -4.618 -0.638; C -2.337 -3.562 -1.460; C -1.780 -2.307 -1.251; N -0.875 -2.078 -0.287; H 0.238 -2.853 1.276; H -0.671 -5.165 1.036; H -2.369 -5.617 -0.776; H -3.067 -3.699 -2.260; H -2.053 -1.452 -1.870"}}, {"species": "WCl5(py)⁺", "spin": "singlet", "spins_relaxed": ["singlet", "triplet"], "starts_relaxed": {"by the learned potential": 24, "by DFT": 3}, "in_ωB97X-D3(BJ)": {"parts": [{"part": "W", "count": 1, "Hirshfeld_charge_e": 0.62}, {"part": "Cl", "count": 4, "distances_Å": {"W–Cl": 2.249}, "Hirshfeld_charge_e": -0.01}, {"part": "Cl", "count": 1, "distances_Å": {"W–Cl": 2.198}, "Hirshfeld_charge_e": 0.06}, {"part": "py", "count": 1, "distances_Å": {"W–N": 2.284}, "Hirshfeld_charge_e": 0.37}], "angles_degrees": {"Cl–W–Cl": [89, 90, 96, 167], "Cl–W–N": [84, 180]}, "zero_point_energy_eV": 2.727, "atoms_Å": "W 0.000 0.000 0.000; Cl 0.539 -2.184 0.025; Cl -0.075 2.243 0.160; Cl 1.042 0.223 -1.981; Cl -2.025 -0.258 -0.814; Cl -0.577 -0.161 2.168; C 2.327 1.094 1.888; C 3.589 1.286 2.428; C 4.672 0.601 1.878; C 4.442 -0.255 0.801; C 3.151 -0.394 0.316; N 2.104 0.268 0.847; H 1.465 1.618 2.299; H 3.712 1.968 3.272; H 5.680 0.731 2.282; H 5.253 -0.816 0.332; H 2.944 -1.055 -0.525"}}, {"species": "WCl5(py)⁻", "spin": "triplet", "⟨S²⟩_in_ωB97M-V": 2.01, "spins_relaxed": ["singlet", "triplet"], "electronic_energies_of_other_low_spins_over_this_one_eV": {"singlet": {"ωB97M-V": 0.33, "PBE0-D3(BJ)": 0.32, "r²SCAN-D4": 0.28, "B2GP-PLYP-D3(BJ)": 0.31, "note": "This is a mixture of spins (⟨S²⟩ is 1.00 in ωB97M-V), so the pure singlet's gap may differ much. It's probably about twice as large."}}, "starts_relaxed": {"by the learned potential": 40, "by DFT": 4}, "in_ωB97X-D3(BJ)": {"parts": [{"part": "W", "count": 1, "Hirshfeld_charge_e": 0.35, "Hirshfeld_spin": 1.53}, {"part": "Cl", "count": 4, "distances_Å": {"W–Cl": 2.366}, "Hirshfeld_charge_e": -0.28, "Hirshfeld_spin": 0.06}, {"part": "Cl", "count": 1, "distances_Å": {"W–Cl": 2.36}, "Hirshfeld_charge_e": -0.33, "Hirshfeld_spin": 0.14}, {"part": "py", "count": 1, "distances_Å": {"W–N": 2.229}, "Hirshfeld_charge_e": 0.09, "Hirshfeld_spin": 0.09}], "angles_degrees": {"Cl–W–Cl": [90, 93, 174], "Cl–W–N": [87, 180]}, "zero_point_energy_eV": 2.667, "atoms_Å": "W 0.000 0.000 0.000; Cl 2.061 0.993 -0.601; Cl -2.036 -1.137 0.395; Cl 1.167 -1.719 1.130; Cl -0.211 1.318 1.946; Cl -1.149 1.576 -1.339; C 1.369 -1.820 -2.147; C 1.534 -2.600 -3.287; C 0.447 -2.787 -4.140; C -0.768 -2.184 -3.814; C -0.850 -1.418 -2.655; N 0.200 -1.242 -1.840; H 2.184 -1.640 -1.445; H 2.507 -3.051 -3.494; H 0.544 -3.394 -5.045; H -1.651 -2.299 -4.446; H -1.773 -0.924 -2.351"}}], "notes_on_the_results": {"doubts": ["ωB97M-V lies 0.34 eV outside the other functionals' range for the vertical ionisation energy (and over 0.3 eV for the adiabatic ionisation energy), so the main value is unsure. In smaller compounds of transition metals where it did so, CCSD(T) usually lay towards the others."]}, "run_times": ["ωB97X-D3(BJ) relaxations of a neutral species, with its vibrations, and its single points in four functionals and with spin–orbit coupling, and its ions at that structure, its Hartree–Fock orbitals and its dipole in small fields, in PySCF, 2 runs (16 to 17 atoms): 4,197 to 5,389 s each on 16 vCPUs (AMD EPYC, Intel Xeon).", "search over the ions' shapes, conformers and spins, with the learned potential OrbMol-v2, 4 runs (6 to 17 atoms): 30 to 126 s each on 4 vCPUs (AMD EPYC).", "ωB97X-D3(BJ) relaxations of a cation, with its vibrations, and its single points in four functionals and with spin–orbit coupling, in PySCF, 2 runs (16 to 17 atoms): 1,864 to 2,086 s each on 16 vCPUs (AMD EPYC).", "ωB97X-D3(BJ) relaxations of an anion, with its vibrations, and its single points in four functionals and with spin–orbit coupling, in PySCF, 2 runs (16 to 17 atoms): 4,969 to 6,081 s each on 16 vCPUs (AMD EPYC, Intel Xeon).", "search over shapes, conformers and spins, with the learned potential OrbMol-v2 (16 atoms): 79 s on 4 vCPUs (AMD EPYC).", "ωB97X-D3(BJ) relaxations of a neutral species, with its vibrations, and its single points in four functionals and with spin–orbit coupling, and its ions at that structure, its Hartree–Fock orbitals and its dipole in small fields, in PySCF, 2 runs (1 to 11 atoms): 20 to 590 s each on 4 vCPUs (AMD EPYC).", "ωB97X-D3(BJ) relaxations of a cation, with its vibrations, and its single points in four functionals and with spin–orbit coupling, in PySCF, 2 runs (1 to 11 atoms): 14 to 1,861 s each on 4 vCPUs (AMD EPYC, Intel Xeon).", "ωB97X-D3(BJ) relaxations of an anion, with its vibrations, and its single points in four functionals and with spin–orbit coupling, in PySCF (1 atoms): 13 s on 4 vCPUs (AMD EPYC).", "ωB97X-D3(BJ) relaxations of a neutral species, with its vibrations, and its single points in four functionals and with spin–orbit coupling, and its ions at that structure, its Hartree–Fock orbitals and its dipole in small fields, in PySCF (6 atoms): 1,777 s on 8 vCPUs (AMD EPYC).", "ωB97X-D3(BJ) relaxations of a cation, with its vibrations, and its single points in four functionals and with spin–orbit coupling, in PySCF (6 atoms): 1,019 s on 8 vCPUs (AMD EPYC).", "ωB97X-D3(BJ) relaxations of an anion, with its vibrations, and its single points in four functionals and with spin–orbit coupling, in PySCF (6 atoms): 2,728 s on 8 vCPUs (AMD EPYC).", "ωB97X-D3(BJ) relaxations of an anion, in PySCF (11 atoms): 216 s on 4 vCPUs (AMD EPYC)."]}